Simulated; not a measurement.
{"formula": "TiTaSe4", "space_group": "P2/m", "property": "Bader charges", "method": {"name": "r²SCAN+rVV10, with Bader's analysis of the density", "program": "our DFT code", "known_error": "In our tests on over 100 crystals, our DFT code's and VASP's mean charges of an element differed by 0.01 e in the median, and by about 0.3 e at most, in perchlorates, where our DFT code's match a calculation with all the electrons."}, "notes": ["A Bader charge is not an oxidation state: in a salt it's usually smaller, and in an alloy it also counts how the atoms share the space.", "Our own script averages the atoms' charges, and gives any maximum of the density on a bond between two like atoms of a non-metal or metalloid to those atoms.", "Electrons between the atoms, as in an electride, count as an atom's unless the density has a maximum there.", "The values leave out spin–orbit coupling."], "values": {"mean_charges_e": {"Ti": 1.66, "Ta": 1.81, "Se": -0.87}, "mean_basin_volumes_Å3": {"Ti": 9.6, "Ta": 13.3, "Se": 28.3}}, "structure": {"cell": {"a": 6.097, "b": 3.512, "c": 6.664, "beta": 107.49}, "sites": [["Ti", "1a", 0, 0, 0], ["Ta", "1e", 0.5, 0.5, 0], ["Se", "2m", 0.248, 0, 0.7494], ["Se", "2n", 0.2458, 0.5, 0.2462]], "relaxed_in": "r²SCAN+rVV10", "starting_structure": "a calculated one from the Alexandria database"}, "ground_state": {"method": "r²SCAN+rVV10", "program": "our DFT code", "energy_above_hull_meV_per_atom": 10, "magnetic_order": "none"}, "notes_on_the_results": {"notes": ["The remaining notes are on the crystal's structure and ground state.", "Another structure of this formula, one from the Materials Project in space group P2/m too but with its atoms arranged differently, lies 8 meV per atom below the crystal."]}, "run_times": {"this_property": ["Our DFT code, r²SCAN+rVV10 single point with Bader charges (6 atoms, 672 k-points): 13 s on 16 vCPUs (AMD EPYC)."]}}